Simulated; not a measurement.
{"material": "Ti(0001) on ReB₂(10−10) (rhenium diboride structure)", "family": "metal films on ceramics with which they would react", "design": {"metal": "Ti(0001)", "substrate": "ReB2(10-10)"}, "interface": "Ti(0001) on ReB₂(10−10) (rhenium diboride structure)", "metal_structure": "hcp", "model": "A clean film on a clean face, at 0 K. It is strained to a common cell with at least six of its atoms to a layer, and never to a smaller one or a multiple of that, even where the two lattices match, so it usually meets the face at many different sites. The work of adhesion is the work to part them, or twice the metal's surface energy if that is less. The contact angle follows from it by the Young–Dupré equation.", "method": "r²SCAN+rVV10 with PAW at 450 eV, in the DFT code. The learned potential PET-MAD searched for the face's reconstruction and the film's placing, and DFT relaxed the lowest that it found, with the ceramic's lower half held and the film's outer layers rigid. There is no dipole correction. Each material's crystal and surface energy, and an insulator's band edges, were calculated once beforehand, and aren't among this design's timed runs.", "check_against_measurements": {"summary": "This method failed its check. On 45 pairs that would react, changes in the work of adhesion were 1.3 J/m² from those of liquid drops, mostly read at second hand, where 0.45 was allowed and predicting none gives 0.94. Under half of the large changes had the right sign. The drops' works were divided by 0.78, for temperature. A real drop lies on the products of its reaction, while this film lies on the unreacted crystal. The angle was not scored, and the height and any barrier are unchecked.", "properties": {}}, "caution": "Some of these results are doubtful; see the notes after them.", "work_of_adhesion_J_per_m2": 4.81, "work_to_part_J_per_m2": 6.44, "work_to_part_before_sides_relax_J_per_m2": 7.51, "work_to_part_by_PET_MAD_J_per_m2": 5.93, "given_back_as_sides_relax_J_per_m2": {"film": 0.76, "ceramic": 0.31}, "contact_angle_degrees": 0, "metal_surface_energy_J_per_m2": 2.4, "ceramic_surface_energy_mean_of_both_faces_J_per_m2": 3.74, "first_layer_above_highest_ceramic_atom_angstrom": 1.68, "first_layer_to_nearest_ceramic_atom": {"Ti–Re": {"least_angstrom": 2.65, "mean_angstrom": 2.81, "film_atoms": 15, "film_atoms_near_the_least": 13, "near_means_within_angstrom": 0.35}, "Ti–B": {"least_angstrom": 2.25, "mean_angstrom": 2.33, "film_atoms": 15, "film_atoms_near_the_least": 15, "near_means_within_angstrom": 0.35}}, "in_the_top_angstrom_of_a_cell_of_the_bare_face": "2 Re and 4 B", "area_angstrom2": 108.0, "film_principal_strains": [0.0328, -0.0609], "angle_as_laid_between_film_shortest_in_plane_bond_and_face_shortest_repeat_degrees": 30.7, "k_mesh": [3, 2, 1], "crystals": ["ReB₂ is indexed in P63/mmc, with a = 2.897 Å, c = 7.457 Å, as DFT relaxed it. It started from the Crystallography Open Database's entry 2310090, which PET-MAD relaxed first."], "structure_relaxed_by_PET_MAD": {"cell_angstrom": [[2.897, 7.457, 0.0], [-11.589, 7.457, 0.0], [0.0, 0.0, 28.121]], "elements": ["Re", "Re", "Re", "Re", "Re", "B", "B", "B", "B", "B", "B", "B", "B", "B", "B", "Re", "Re", "Re", "Re", "Re", "B", "B", "B", "B", "B", "B", "B", "B", "B", "B", "Re", "Re", "Re", "Re", "Re", "B", "B", "B", "B", "B", "B", "B", "B", "B", "B", "Re", "Re", "Re", "Re", "Re", "B", "B", "B", "B", "B", "B", "B", "B", "B", "B", "Re", "Re", "Re", "Re", "Re", "B", "B", "B", "B", "B", "B", "B", "B", "B", "B", "Re", "Re", "Re", "Re", "Re", "B", "B", "B", "B", "B", "B", "B", "B", "B", "B", "Re", "Re", "Re", "Re", "Re", "B", "B", "B", "B", "B", "B", "B", "B", "B", "B", "Re", "Re", "Re", "Re", "Re", "B", "B", "B", "B", "B", "B", "B", "B", "B", "B", "Ti", "Ti", "Ti", "Ti", "Ti", "Ti", "Ti", "Ti", "Ti", "Ti", "Ti", "Ti", "Ti", "Ti", "Ti", "Ti", "Ti", "Ti", "Ti", "Ti", "Ti", "Ti", "Ti", "Ti", "Ti", "Ti", "Ti", "Ti", "Ti", "Ti", "Ti", "Ti", "Ti", "Ti", "Ti", "Ti", "Ti", "Ti", "Ti", "Ti", "Ti", "Ti", "Ti", "Ti", "Ti", "Ti", "Ti", "Ti", "Ti", "Ti", "Ti", "Ti", "Ti", "Ti", "Ti", "Ti", "Ti", "Ti", "Ti", "Ti"], "positions_angstrom": [[-8.69, 9.321, 5.502], [-5.793, 9.321, 5.502], [-2.896, 9.321, 5.502], [0.001, 1.864, 5.502], [-2.896, 1.864, 5.502], [-8.69, 11.529, 5.5], [-5.793, 11.529, 5.5], [-5.793, 4.072, 5.5], [0.002, 4.072, 5.5], [-2.896, 4.072, 5.5], [-8.69, 14.57, 5.502], [-8.69, 7.113, 5.502], [-5.793, 7.113, 5.502], [0.001, 7.113, 5.502], [-2.896, 7.113, 5.502], [-7.242, 13.049, 6.213], [-7.242, 5.592, 6.213], [-4.345, 5.592, 6.213], [1.45, 5.592, 6.213], [-1.448, 5.592, 6.213], [-7.242, 10.831, 6.113], [-4.345, 10.831, 6.113], [-4.345, 3.374, 6.113], [-10.139, 10.831, 6.113], [-1.447, 3.374, 6.113], [-7.242, 7.811, 6.113], [-4.345, 7.811, 6.113], [-1.447, 7.811, 6.113], [-10.139, 7.811, 6.113], [1.45, 7.811, 6.113], [-7.243, 9.321, 7.865], [-4.346, 9.321, 7.865], [-1.448, 9.321, 7.865], [-10.14, 9.321, 7.865], [-1.448, 1.864, 7.865], [-7.243, 11.536, 7.872], [-4.346, 11.536, 7.872], [-4.346, 4.079, 7.872], [1.449, 4.079, 7.872], [-1.448, 4.079, 7.872], [-10.14, 7.106, 7.872], [-7.243, 7.106, 7.872], [-4.346, 7.106, 7.872], [1.449, 7.106, 7.872], [-1.448, 7.106, 7.872], [-8.692, 13.05, 8.704], [-8.692, 5.593, 8.704], [-5.794, 5.593, 8.704], [-0.0, 5.593, 8.704], [-2.897, 5.593, 8.704], [-8.692, 10.827, 8.704], [-5.794, 10.827, 8.704], [-2.897, 10.827, 8.704], [0.0, 3.37, 8.704], [-2.897, 3.37, 8.704], [-8.692, 7.815, 8.704], [-5.794, 7.816, 8.704], [-2.897, 7.816, 8.704], [0.0, 0.358, 8.704], [0.0, 7.816, 8.704], [-8.689, 9.319, 10.394], [-5.79, 9.32, 10.404], [-2.899, 9.321, 10.397], [-0.002, 1.862, 10.4], [-2.892, 1.864, 10.397], [-8.692, 11.535, 10.38], [-5.793, 11.534, 10.385], [-5.795, 4.079, 10.383], [-0.002, 4.078, 10.382], [-2.897, 4.079, 10.382], [-8.693, 14.563, 10.383], [-8.691, 7.105, 10.381], [-5.794, 7.107, 10.385], [0.001, 7.107, 10.381], [-2.897, 7.107, 10.382], [-7.243, 13.045, 11.2], [-7.242, 5.589, 11.202], [-4.345, 5.593, 11.203], [1.448, 5.591, 11.197], [-1.447, 5.588, 11.199], [-7.245, 10.818, 11.227], [-4.342, 10.819, 11.235], [-4.346, 3.365, 11.22], [-10.141, 10.818, 11.218], [-1.45, 3.362, 11.234], [-7.244, 7.821, 11.228], [-4.344, 7.824, 11.238], [-1.447, 7.821, 11.219], [-10.139, 7.819, 11.224], [1.446, 7.823, 11.236], [-7.254, 9.319, 12.964], [-4.333, 9.319, 12.982], [-1.447, 9.321, 12.938], [-10.135, 9.314, 12.944], [-1.457, 1.864, 12.98], [-7.248, 11.514, 12.892], [-4.337, 11.514, 12.904], [-4.346, 4.059, 12.894], [1.447, 4.054, 12.886], [-1.452, 4.056, 12.902], [-10.139, 7.123, 12.897], [-7.246, 7.128, 12.899], [-4.341, 7.127, 12.901], [1.438, 7.129, 12.902], [-1.446, 7.128, 12.889], [-8.699, 13.044, 13.543], [-8.685, 5.59, 13.551], [-5.788, 5.594, 13.555], [-0.0, 5.59, 13.55], [-2.892, 5.59, 13.552], [-8.723, 10.831, 13.77], [-5.802, 10.817, 13.767], [-2.861, 10.848, 13.801], [0.029, 3.37, 13.77], [-2.936, 3.381, 13.787], [-8.692, 7.792, 13.796], [-5.822, 7.817, 13.781], [-2.849, 7.81, 13.781], [0.017, 0.356, 13.774], [-0.034, 7.801, 13.792], [1.48, 11.477, 15.368], [1.478, 7.132, 15.38], [4.342, 11.774, 15.468], [-1.418, 11.905, 15.514], [-0.16, 9.308, 15.583], [1.448, 14.227, 15.502], [-4.34, 14.35, 15.481], [-2.779, 9.339, 15.588], [-1.439, 14.612, 15.335], [-5.808, 16.762, 15.554], [-4.399, 11.537, 15.397], [-2.934, 16.765, 15.63], [-8.634, 16.798, 15.597], [-7.266, 14.396, 15.456], [-4.368, 19.06, 15.34], [0.889, 12.427, 17.92], [1.059, 9.432, 17.945], [3.43, 13.782, 17.87], [-1.219, 14.118, 18.011], [-1.465, 10.743, 17.938], [1.286, 15.52, 17.886], [-3.614, 15.426, 18.013], [-3.465, 12.578, 17.81], [-1.157, 17.019, 17.957], [-5.897, 16.961, 18.087], [-5.957, 13.86, 17.904], [-3.351, 18.469, 17.888], [3.352, 10.938, 17.937], [-8.351, 15.36, 17.934], [-5.684, 20.005, 17.814], [1.63, 10.832, 20.308], [1.437, 7.85, 20.308], [4.141, 12.324, 20.308], [-0.688, 12.324, 20.308], [-0.881, 9.341, 20.308], [1.823, 13.815, 20.308], [-3.005, 13.815, 20.308], [-3.198, 10.832, 20.308], [-0.494, 15.307, 20.308], [-5.323, 15.307, 20.308], [-5.516, 12.324, 20.308], [-2.812, 16.798, 20.308], [-7.641, 16.798, 20.308], [-7.834, 13.815, 20.308], [-5.13, 18.289, 20.308], [0.922, 12.324, 22.621], [0.729, 9.341, 22.621], [3.433, 13.815, 22.621], [-1.396, 13.815, 22.621], [-1.589, 10.832, 22.621], [1.115, 15.307, 22.621], [-3.714, 15.307, 22.621], [-3.907, 12.324, 22.621], [-1.202, 16.798, 22.621], [-6.031, 16.798, 22.621], [-6.224, 13.815, 22.621], [-3.52, 18.29, 22.621], [3.24, 10.832, 22.621], [-8.542, 15.307, 22.621], [-5.838, 19.781, 22.621]]}, "structure_relaxed_by_DFT": {"cell_angstrom": [[2.897, 7.457, 0.0], [-11.589, 7.457, 0.0], [0.0, 0.0, 28.121]], "elements": ["Re", "Re", "Re", "Re", "Re", "B", "B", "B", "B", "B", "B", "B", "B", "B", "B", "Re", "Re", "Re", "Re", "Re", "B", "B", "B", "B", "B", "B", "B", "B", "B", "B", "Re", "Re", "Re", "Re", "Re", "B", "B", "B", "B", "B", "B", "B", "B", "B", "B", "Re", "Re", "Re", "Re", "Re", "B", "B", "B", "B", "B", "B", "B", "B", "B", "B", "Re", "Re", "Re", "Re", "Re", "B", "B", "B", "B", "B", "B", "B", "B", "B", "B", "Re", "Re", "Re", "Re", "Re", "B", "B", "B", "B", "B", "B", "B", "B", "B", "B", "Re", "Re", "Re", "Re", "Re", "B", "B", "B", "B", "B", "B", "B", "B", "B", "B", "Re", "Re", "Re", "Re", "Re", "B", "B", "B", "B", "B", "B", "B", "B", "B", "B", "Ti", "Ti", "Ti", "Ti", "Ti", "Ti", "Ti", "Ti", "Ti", "Ti", "Ti", "Ti", "Ti", "Ti", "Ti", "Ti", "Ti", "Ti", "Ti", "Ti", "Ti", "Ti", "Ti", "Ti", "Ti", "Ti", "Ti", "Ti", "Ti", "Ti", "Ti", "Ti", "Ti", "Ti", "Ti", "Ti", "Ti", "Ti", "Ti", "Ti", "Ti", "Ti", "Ti", "Ti", "Ti", "Ti", "Ti", "Ti", "Ti", "Ti", "Ti", "Ti", "Ti", "Ti", "Ti", "Ti", "Ti", "Ti", "Ti", "Ti"], "positions_angstrom": [[-8.69, 9.321, 5.502], [-5.793, 9.321, 5.502], [-2.896, 9.321, 5.502], [0.001, 1.864, 5.502], [-2.896, 1.864, 5.502], [-8.69, 11.529, 5.5], [-5.793, 11.529, 5.5], [-5.793, 4.072, 5.5], [0.002, 4.072, 5.5], [-2.896, 4.072, 5.5], [-8.69, 14.57, 5.502], [-8.69, 7.113, 5.502], [-5.793, 7.113, 5.502], [0.001, 7.113, 5.502], [-2.896, 7.113, 5.502], [-7.242, 13.049, 6.213], [-7.242, 5.592, 6.213], [-4.345, 5.592, 6.213], [1.45, 5.592, 6.213], [-1.448, 5.592, 6.213], [-7.242, 10.831, 6.113], [-4.345, 10.831, 6.113], [-4.345, 3.374, 6.113], [-10.139, 10.831, 6.113], [-1.447, 3.374, 6.113], [-7.242, 7.811, 6.113], [-4.345, 7.811, 6.113], [-1.447, 7.811, 6.113], [-10.139, 7.811, 6.113], [1.45, 7.811, 6.113], [-7.243, 9.321, 7.865], [-4.346, 9.321, 7.865], [-1.448, 9.321, 7.865], [-10.14, 9.321, 7.865], [-1.448, 1.864, 7.865], [-7.243, 11.536, 7.872], [-4.346, 11.536, 7.872], [-4.346, 4.079, 7.872], [1.449, 4.079, 7.872], [-1.448, 4.079, 7.872], [-10.14, 7.106, 7.872], [-7.243, 7.106, 7.872], [-4.346, 7.106, 7.872], [1.449, 7.106, 7.872], [-1.448, 7.106, 7.872], [-8.692, 13.05, 8.704], [-8.692, 5.593, 8.704], [-5.794, 5.593, 8.704], [0.0, 5.593, 8.704], [-2.897, 5.593, 8.704], [-8.692, 10.827, 8.704], [-5.794, 10.827, 8.704], [-2.897, 10.827, 8.704], [0.0, 3.37, 8.704], [-2.897, 3.37, 8.704], [-8.692, 7.815, 8.704], [-5.794, 7.816, 8.704], [-2.897, 7.816, 8.704], [0.0, 0.358, 8.704], [0.0, 7.816, 8.704], [-8.693, 9.32, 10.424], [-5.794, 9.322, 10.425], [-2.901, 9.321, 10.419], [-0.002, 1.863, 10.424], [-2.895, 1.864, 10.42], [-8.693, 11.537, 10.379], [-5.795, 11.538, 10.383], [-5.797, 4.081, 10.378], [-0.002, 4.08, 10.38], [-2.897, 4.081, 10.379], [-8.693, 14.56, 10.382], [-8.692, 7.103, 10.38], [-5.794, 7.104, 10.382], [0.001, 7.104, 10.379], [-2.899, 7.104, 10.378], [-7.246, 13.048, 11.202], [-7.242, 5.593, 11.201], [-4.346, 5.592, 11.201], [1.447, 5.59, 11.201], [-1.449, 5.594, 11.198], [-7.245, 10.822, 11.229], [-4.343, 10.821, 11.232], [-4.346, 3.369, 11.222], [-10.141, 10.824, 11.227], [-1.45, 3.362, 11.232], [-7.245, 7.816, 11.23], [-4.346, 7.822, 11.233], [-1.45, 7.816, 11.222], [-10.142, 7.816, 11.229], [1.446, 7.82, 11.234], [-7.255, 9.322, 12.953], [-4.337, 9.319, 12.964], [-1.448, 9.321, 12.92], [-10.137, 9.314, 12.946], [-1.455, 1.864, 12.966], [-7.253, 11.522, 12.883], [-4.339, 11.52, 12.892], [-4.349, 4.066, 12.88], [1.45, 4.064, 12.885], [-1.451, 4.063, 12.89], [-10.137, 7.114, 12.888], [-7.248, 7.116, 12.888], [-4.342, 7.121, 12.894], [1.444, 7.121, 12.896], [-1.446, 7.119, 12.88], [-8.699, 13.05, 13.586], [-8.69, 5.586, 13.58], [-5.791, 5.593, 13.592], [-0.004, 5.592, 13.583], [-2.896, 5.591, 13.578], [-8.706, 10.827, 13.763], [-5.802, 10.822, 13.74], [-2.872, 10.837, 13.77], [0.018, 3.37, 13.749], [-2.927, 3.374, 13.763], [-8.697, 7.8, 13.768], [-5.808, 7.816, 13.752], [-2.864, 7.814, 13.769], [0.006, 0.356, 13.755], [-0.028, 7.805, 13.766], [1.462, 11.445, 15.351], [1.45, 7.163, 15.379], [4.354, 11.687, 15.414], [-1.425, 11.822, 15.44], [-0.171, 9.312, 15.558], [1.449, 14.281, 15.445], [-4.352, 14.427, 15.408], [-2.761, 9.339, 15.574], [-1.443, 14.637, 15.35], [-5.802, 16.763, 15.543], [-4.38, 11.487, 15.377], [-2.927, 16.771, 15.597], [-8.643, 16.8, 15.597], [-7.257, 14.456, 15.417], [-4.351, 19.045, 15.363], [0.959, 12.415, 17.954], [1.041, 9.468, 17.929], [3.485, 13.854, 17.938], [-1.159, 14.106, 18.024], [-1.46, 10.792, 17.95], [1.298, 15.537, 17.898], [-3.56, 15.437, 17.958], [-3.457, 12.605, 17.81], [-1.133, 17.013, 17.939], [-5.887, 16.944, 18.09], [-5.964, 13.853, 17.917], [-3.351, 18.446, 17.911], [3.381, 10.988, 17.943], [-8.362, 15.373, 17.958], [-5.676, 20.004, 17.872], [1.642, 10.831, 20.276], [1.449, 7.848, 20.276], [4.153, 12.323, 20.276], [-0.675, 12.323, 20.276], [-0.868, 9.34, 20.276], [1.836, 13.814, 20.276], [-2.993, 13.814, 20.276], [-3.186, 10.831, 20.276], [-0.482, 15.305, 20.276], [-5.311, 15.305, 20.276], [-5.504, 12.323, 20.276], [-2.8, 16.797, 20.276], [-7.629, 16.797, 20.276], [-7.822, 13.814, 20.276], [-5.118, 18.288, 20.276], [0.934, 12.323, 22.59], [0.741, 9.34, 22.59], [3.445, 13.814, 22.59], [-1.384, 13.814, 22.59], [-1.577, 10.831, 22.59], [1.128, 15.305, 22.59], [-3.701, 15.305, 22.59], [-3.894, 12.323, 22.59], [-1.19, 16.797, 22.59], [-6.019, 16.797, 22.59], [-6.212, 13.814, 22.59], [-3.508, 18.288, 22.59], [3.252, 10.831, 22.59], [-8.53, 15.305, 22.59], [-5.826, 19.78, 22.59]]}, "work_of_adhesion_is_capped": "The calculated work to part is larger than the metal's own work of cohesion, so the work of adhesion is the latter. The work to part is the interface's, and a margin of under about 0.1 J/m² doesn't settle which would break first.", "notes_on_the_results": {"warnings": ["The first layer's atoms have moved sideways against one another by 1.0 Å in rms, so that layer has turned or rearranged under the rest of the film, and the results are for that structure. In PET-MAD this placing takes 5.93 J/m² to part, against a median of 5.42 for all 16.", "By PET-MAD's energies of known phases, these two would react, by 0.64 eV an atom. This is their contact before any new phase has grown."]}, "run_times": ["search of a film's placings with PET-MAD (180 atoms): 122 s on 16 vCPUs (AMD EPYC).", "r²SCAN+rVV10 relaxation of a slab, 6 runs (60 to 180 atoms): 124 to 1,129 s each on 16 vCPUs (AMD EPYC, Intel Xeon)."]}